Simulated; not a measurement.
{"formula": "Rb3AsCl7", "space_group": "P4/mbm", "property": "orbital make-up of the electronic states", "method": {"name": "r²SCAN+rVV10, with Löwdin's projections of the states", "program": "our DFT code", "known_error": "In our tests on 61 crystals, our DFT code and VASP agreed within 0.05 eV on a centre and 1 point on a share nine times in ten, but another choice of orbitals often changes a share by 10 to 60% of itself, and typically moves a centre by 0.1 eV, or by 0.3 for an early metal's d and 0.7 for a metal's p."}, "notes": ["Our DFT code projects the states on free atoms' orbitals, made orthogonal by Löwdin's method, and our own script averages over energy, so counts and shares are approximate.", "A shell's centre is the mean energy of the middle 80% of its filled states, over all its element's atoms, and its marks are the means around their 10% and 90% points. Its count includes its share of the bonds, so a formally empty shell has one too.", "Energies are from the valence-band top, and states are counted down to −17 eV. A shell may have gaps between its marks, so its centre is a mean and needn't be a level. Weight in a distant band can pull a mark far out, and the centre too.", "The shares of the highest filled and the lowest empty state are means over any states that are degenerate with them. Those within 0.3 eV can differ, since a flatter band nearby can outweigh that state.", "The rest of the states lies in shells that aren't named, such as most elements' outer s, or in no orbital, as between the atoms. Most metals' empty p shells aren't projected on, so their neighbours' counts and shares take in part of that weight.", "These states are calculated without spin–orbit coupling, which would split Rb 4p.", "The remaining notes are on the crystal's structure and ground state.", "r²SCAN+rVV10 can choose the wrong magnetic order, or give one to a crystal that really has none."], "caution": "The crystal's structure or ground state is in some doubt; see the notes after the results.", "structure": {"cell": {"a": 9.685, "c": 6.867}, "sites": [["Rb", "2a", 0, 0, 0], ["Rb", "4h", 0.1755, 0.6755, 0.5], ["As", "2d", 0, 0.5, 0], ["Cl", "2b", 0, 0, 0.5], ["Cl", "4g", 0.1723, 0.6723, 0], ["Cl", "8k", 0.3798, 0.8798, 0.2497]], "relaxed_in": "r²SCAN+rVV10", "starting_structure": "a calculated one from the Alexandria database"}, "values": {"filled_shells": {"Rb 4p": {"electrons_per_atom": 6.0, "centre_eV": -9.47, "lower_mark_eV": -9.7, "upper_mark_eV": -9.3}, "As 4s": {"electrons_per_atom": 1.7, "centre_eV": -10.85, "lower_mark_eV": -16.5, "upper_mark_eV": -1.6}, "As 4p": {"electrons_per_atom": 2.3, "centre_eV": null, "lower_mark_eV": null, "upper_mark_eV": -4.8}, "Cl 3p": {"electrons_per_atom": 5.5, "centre_eV": -2.19, "lower_mark_eV": -4.5, "upper_mark_eV": -0.7}}, "shares_within_0.3_eV_of_the_valence_band_top_percent": {"Cl 3p": 74, "As 4s": 23, "the rest": 3}, "shares_within_0.3_eV_of_the_conduction_band_bottom_percent": {"Cl 3p": 73, "As 4s": 25, "the rest": 2}, "shares_of_the_highest_filled_state_percent": {"Cl 3p": 75, "As 4s": 23, "the rest": 2}, "shares_of_the_lowest_empty_state_percent": {"Cl 3p": 71, "As 4s": 26, "the rest": 3}}, "ground_state": {"method": "r²SCAN+rVV10", "program": "our DFT code", "energy_above_hull_meV_per_atom": 51, "magnetic_order": "antiferromagnetic"}, "notes_on_the_results": {"notes": ["Part of As 4p lies far down, among the s bands, which pull its lower mark down to −15.1 eV, and can pull its centre too, which comes out at −7.04 eV, so neither is given as a value.", "The highest energy at which Rb 4p holds most of the states is −9.16 eV, and the next band begins 3.75 eV above that.", "The remaining notes are on the crystal's structure and ground state.", "In r²SCAN+rVV10, a gap as narrow as this crystal's is often half the real one, or less."]}, "run_times": {"this_property": ["Our DFT code, r²SCAN+rVV10 single point with density of states (44 atoms, 3×3×3 k-mesh, 144-point k-mesh for the density of states, spin-polarised): 2.7 min on 16 vCPUs (Intel Xeon)."]}}